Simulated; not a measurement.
{"formula": "NiMoO4", "space_group": "C2/m", "property": "band gap and magnetic moments under pressure", "method": {"name": "r²SCAN+U (U = 2.4 eV on Ni and 2.7 eV on Mo), from cells of slightly less and more volume with the shape and atoms relaxed, at 0 K", "program": "dft", "known_error": "In our tests of r²SCAN on nine mostly stiff crystals without moments, the gap's dE/d ln V was on average 1.0 eV from the measured one and its dE/dP 7 meV per GPa, though a soft crystal's error per GPa can be many times that, and those tests say nothing of a magnet's slopes."}, "notes": ["The remaining notes are on the crystal's structure and ground state.", "In our tests on oxides of divalent Mn or Ni, the gap in r²SCAN with a U was mostly too narrow, by up to 1.8 eV.", "r²SCAN+U can choose the wrong magnetic order, or give one to a crystal that really has none."], "caution": "The crystal's structure or ground state is in some doubt; see the notes after the results.", "structure": {"cell": {"a": 9.611, "b": 8.793, "c": 7.65, "beta": 114.03}, "sites": [["Ni", "4g", 0, 0.1856, 0], ["Ni", "4i", 0.1852, 0, 0.3426], ["Mo", "4h", 0, 0.2188, 0.5], ["Mo", "4i", 0.2194, 0, 0.8619], ["O", "4i", 0.1503, 0, 0.0603], ["O", "4i", 0.1529, 0, 0.5888], ["O", "8j", 0.0011, 0.1513, 0.7368], ["O", "8j", 0.1559, 0.3381, 0.5793], ["O", "8j", 0.1613, 0.3443, 0.0783]], "relaxed_in": "r²SCAN+U (U = 2.4 eV on Ni and 2.7 eV on Mo)", "starting_structure": "a calculated one from the Materials Project"}, "values": {"gap_slope_with_pressure_meV_per_GPa": -11.2, "gap_slope_with_log_volume_eV": 1.52, "least_direct_gap_slope_with_log_volume_eV": 2.3, "log_moment_slope_with_log_volume": -0.03, "hydrostatic_bulk_modulus_GPa": 136}, "ground_state": {"method": "r²SCAN+U", "program": "dft", "energy_above_hull_meV_per_atom": 0, "band_gap_eV": 3.13, "magnetic_order": "ferromagnetic", "kind_of_order_is_decided_in_this_method": false}, "notes_on_the_results": {"notes": ["With 2% less and more volume (steps of 0.02 in ln V), and the shape and atoms relaxed, in the same magnetic order, the pressure changes by +2.88 and −2.57 GPa, which is a bulk modulus of 136 GPa. Each 1% of volume changes a by 0.34%, b by 0.40% and c by 0.20%, and the angles too.", "The r²SCAN+U gap changes by −30 meV when squeezed and by +31 meV when stretched, so dE/d ln V is 1.52 eV and dE/dP is −11.2 meV per GPa.", "The least direct gap changes by −46 meV when squeezed and by +46 meV when stretched, so its dE/d ln V is 2.30 eV and its dE/dP is −16.9 meV per GPa.", "The integral of the spin density's size, which is 0.34 μB per atom, changes by +0.06% when squeezed and by −0.07% when stretched, so d ln m/d ln V is −0.03. The net moment doesn't change.", "The remaining notes are on the crystal's structure and ground state.", "The magnetic order is undecided, since the lowest states are too close to rank with confidence.", "The gap depends on the order: in r²SCAN+U and on the same k-points, another state, with opposed spins and no net moment, has a gap that is 0.14 eV wider."]}, "run_times": {"this_property": ["r²SCAN+U relaxation in a fixed cell, 7 runs (24 atoms, 147 k-points, spin-polarised): from 52 s (1 step) to 5.0 min (7 steps) on 16 vCPUs, summing to 21 min.", "r²SCAN+U single point with band energies, 3 runs (24 atoms, 147 k-points, bands at 46 k-points, spin-polarised): 34 to 71 s each on 16 vCPUs (AMD EPYC), summing to 2.4 min.", "Together these used 6.2 vCPU-hours."]}}